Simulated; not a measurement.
{"formula": "YP5", "space_group": "P2_1/m", "property": "point defect", "of": {"defect": "Ge on P's site", "site": ["P", "4f", 0.3847, 0.5919, 0.0456]}, "method": {"name": "r²SCAN supercell at one k-point, searched from several starting structures in PBEsol, corrected for its size, and set against HSE06's band edges", "program": "VASP 6.6.1, with our DFT code for the band edges and the permittivity, and pydefect 0.10.1 for the correction", "known_error": "Twenty-four acceptors' levels were 0.26 eV from measured ones on average, and mostly too deep; formation energies were 0.5 eV off for Schottky and Frenkel pairs, nearly all in halides, and a like calculation of neutral oxygen vacancies was 0.8 eV off."}, "notes": ["Charges from +1 to −1 were calculated, in a supercell of 48 atoms whose images lie 10.2 Å apart. There, at one mean-value k-point, away from Γ, VASP relaxed nine defect structures with PBEsol, and then, with r²SCAN, the best at each charge that the defect held. A relaxation stops, often at its first step in the second functional, once it is predicted to gain under 4 meV more in the first or 8 meV in the second, and that gain is counted. One that runs out of steps may have up to 50 meV left. The size correction (after Kumagai and Oba) uses a static permittivity of 12.4 to 14.7 by axis. Of three sites it is on the one that is lowest at a charge of −1, by 0.17 and 0.34 eV in PBEsol. Its other charges were started only there, and on another site its levels may differ.", "Only the nearest neighbours are listed, so longer bonds may be left out."], "caution": "Some of these results are doubtful; see the notes after them.", "values": {"host_band_gap_eV": 0.71, "stable_charges": [0, -1], "transition_levels": [{"charges": "0/-1", "above_valence_band_eV": 0.05, "below_conduction_band_eV": 0.65, "kind": "shallow acceptor"}], "formation_energy_with_fermi_level_at_valence_band_top_eV": {"0": 1.57, "-1": 1.63}, "formation_energy_with_fermi_level_in_mid_gap_eV": 1.27, "growth_for_these_energies": {"favours_the_defect": "most", "chemical_potentials_from_elements_at_0_K_eV": {"Ge": 0.0, "P": -0.05}, "in_equilibrium_with": ["elemental Ge", "solid YP from the Materials Project"]}}, "structure": {"cell": {"a": 4.97, "b": 9.419, "c": 5.367, "beta": 102.24}, "sites": [["Y", "2e", 0.003, 0.25, 0.3475], ["P", "2e", 0.2809, 0.25, 0.8936], ["P", "4f", 0.2881, 0.5287, 0.4035], ["P", "4f", 0.3847, 0.5919, 0.0456]], "relaxed_in": "r²SCAN", "starting_structure": "a calculated one from the Materials Project"}, "ground_state": {"method": "r²SCAN", "program": "our DFT code", "energy_above_hull_meV_per_atom": 0, "magnetic_order": "none"}, "notes_on_the_results": {"notes": ["Aligned by the mean electrostatic potential, HSE06's valence-band top lies 0.30 eV below r²SCAN's, and its conduction-band bottom 0.07 eV above r²SCAN's, whose gap is 0.34 eV with the supercell's settings. Unless it is said below, a deep level stays put while those edges move, so its depth changes by that edge's shift.", "The level (0/−1) is shallow: no deeper state of its hole was found by a search that began in PBEsol, and a hydrogen-like model with a calculated band mass of 0.7 free-electron masses binds it by roughly 0.053 eV.", "At a charge of −1, it has 3 P at 2.30 to 2.38 Å, where P had 3 P at 2.16 to 2.20 Å.", "With the Fermi level at the valence-band top, the formation energy is 2.12 eV at a charge of +1. By these runs that charge is never stable, and in a larger cell the defect may not keep it.", "The remaining notes are on the crystal's structure and ground state.", "In r²SCAN, a gap as narrow as this crystal's is often half the real one, or less."]}, "run_times": {"this_property": ["Our DFT code, r²SCAN single point (12 atoms, 40 k-points): 6 s on 4 vCPUs (AMD EPYC).", "Our DFT code, HSE06 single point with band energies (12 atoms, 72 k-points, bands at 2 k-points): 1.7 min on 16 vCPUs (AMD EPYC).", "Our DFT code, r²SCAN single point with band energies (12 atoms, 90 k-points, bands at 4 k-points): 12 s on 4 vCPUs (AMD EPYC).", "Our DFT code, r²SCAN DFPT Γ-point phonons, permittivity and Born charges with their ground state (12 atoms, 108 k-points, further k-points of its own for the field's response): 1.8 min on 16 vCPUs (AMD EPYC).", "pydefect, finite-size charge corrections, 8 runs: 2 to 3 s each on 4 vCPUs (AMD EPYC), summing to 17 s.", "Its runs, timed or not, include those on the perfect crystal, and any on an element, but not those behind its hull of competing phases."]}}